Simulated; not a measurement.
{"formula": "Zn2MnNbO6", "space_group": "P1", "property": "band gap and magnetic moments under pressure", "method": {"name": "r²SCAN+U (U = 1.7 eV on Mn), from cells of slightly less and more volume with the shape and atoms relaxed, at 0 K", "program": "dft", "known_error": "In our tests of r²SCAN on nine mostly stiff crystals without moments, the gap's dE/d ln V was on average 1.0 eV from the measured one and its dE/dP 7 meV per GPa, though a soft crystal's error per GPa can be many times that, and those tests say nothing of a magnet's slopes."}, "notes": ["The remaining notes are on the crystal's structure and ground state.", "In our tests on oxides, the gap in r²SCAN with a U missed measured ones by 0.5 eV on average, and was about as often too wide as too narrow.", "r²SCAN+U can choose the wrong magnetic order, or give one to a crystal that really has none."], "values": {"gap_slope_with_pressure_meV_per_GPa": -27.2, "gap_slope_with_log_volume_eV": 4.33, "least_direct_gap_slope_with_log_volume_eV": 4.41, "log_moment_slope_with_log_volume": 0.29, "hydrostatic_bulk_modulus_GPa": 159}, "structure": {"cell": {"a": 5.066, "b": 5.185, "c": 5.403, "alpha": 62.92, "beta": 89.65, "gamma": 61.91}, "sites": [["Zn", "1a", 0, 0, 0], ["Zn", "1a", 0.4944, 0.0283, 0.4439], ["Mn", "1a", 0.7717, 0.4645, 0.3104], ["Nb", "1a", 0.2661, 0.4702, 0.799], ["O", "1a", 0.0295, 0.5799, 0.0854], ["O", "1a", 0.193, 0.9185, 0.6277], ["O", "1a", 0.3732, -0.0064, 0.0918], ["O", "1a", 0.544, 0.3108, 0.5809], ["O", "1a", 0.6653, 0.2979, 0.1014], ["O", "1a", 0.897, 0.579, 0.573]], "relaxed_in": "r²SCAN+U (U = 1.7 eV on Mn)", "starting_structure": "a calculated one from the Alexandria database"}, "ground_state": {"method": "r²SCAN+U", "program": "dft", "energy_above_hull_meV_per_atom": 65, "band_gap_eV": 1.28, "magnetic_order": "antiferromagnetic"}, "notes_on_the_results": {"notes": ["With 2% less and more volume (steps of 0.02 in ln V), and the shape and atoms relaxed, in the same magnetic order, the pressure changes by +3.45 and −2.92 GPa, which is a bulk modulus of 159 GPa. Each 1% of volume changes a by 0.18%, b by 0.28% and c by 0.29%, and the angles too.", "The r²SCAN+U gap changes by −89 meV when squeezed and by +85 meV when stretched, so dE/d ln V is 4.33 eV and dE/dP is −27.2 meV per GPa.", "The least direct gap changes by −91 meV when squeezed and by +85 meV when stretched, so its dE/d ln V is 4.41 eV and its dE/dP is −27.7 meV per GPa.", "The integral of the spin density's size, which is 0.42 μB per atom, changes by −0.57% when squeezed and by +0.58% when stretched, so d ln m/d ln V is 0.29."]}, "run_times": {"this_property": ["r²SCAN+U relaxation in a fixed cell, 11 runs (20 atoms, 192 k-points, spin-polarised): from 60 s (4 steps) to 2.1 min (6 steps) on 16 vCPUs, summing to 17 min.", "r²SCAN+U single point with band energies, 3 runs (20 atoms, 192 k-points, bands at 96 k-points, spin-polarised): 47 to 53 s each on 16 vCPUs, summing to 2.5 min.", "Together these used 5.1 vCPU-hours."]}}